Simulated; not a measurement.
{"step": "cyclo[CH(SiI2)CHCHCHCH]* → cyclo[CH(SiI)CHCHCHCH]* + I*", "face": "HfSi(210)", "about": "Part of a network of reactions for the thermal atomic layer deposition of HfSi on itself. The slab was cut from the crystal at rev-vdW-DF2's lattice (a = 6.878, b = 3.778, c = 5.234 Å), and is 6.0 Å thick, with its lowest 42% of atoms held and Si outermost. In rev-vdW-DF2 it had the lowest surface energy of 39 endings of 9 low-index faces that aren't polar, each in its smallest cell, at chemical potentials midway between those of the film's equilibria with its two neighbouring solids. In rev-vdW-DF2's tests of this slab with Cl, CO and an adatom, a finer k-mesh than the energies' moved an energy of adsorption by up to 0.004 eV (0.2%), a wider cell (where the site was the same) by 0.009 eV (0.5%), and more held layers by 0.07 eV (4.1%), where the percentages are of those energies' mean size.", "method": "Plane-wave PAW DFT in our DFT code. rev-vdW-DF2 made the structures and vibrations, from starts that learned potentials proposed, and r²SCAN+rVV10, optB88-vdW and RPBE are single points on those structures. optB88-vdW is close kin to rev-vdW-DF2, so their agreement shows little, and RPBE has no dispersion, so it binds large fragments too weakly. A star marks what is adsorbed. Each fragment is alone in its cell on a clean face, where a film that grows is crowded and rough. Energies are electronic, with no zero-point energy unless they say so. The slab is Hf24Si24, with its lowest 20 atoms held, in a cell of 1.07 nm² by 22.5 Å, with a dipole correction. Its k-mesh is 2×2 shifted for structures and 3×3 for energies, which are extrapolated from a Gaussian smearing of 0.2 eV. Each energy had a search for lower electronic states. rev-vdW-DF2's also tested for a magnet, and the other methods have spin only where it found one. Wavenumbers are with the slab held still, so by the reduced mass the stretch of a bond to one of its atoms is too low, by up to about half where that atom is much the lighter. Reactants and products are each at their lowest found, and apart, from runs that aren't among those timed here. Atoms count as bonded within 1.22 times the sum of their covalent radii plus 0.1 Å, and hollows of different stacking aren't told apart.", "search": "The learned potential PET-MAD began 18 scans and 40 guesses with the bonds half made, and refined the lowest, which it also tried at 24 other places. Another learned potential climbed from 32 copies of the lowest tops. DFT tried 2 of the lowest paths, and a lower one may exist. Moves between sites and conformers are taken to be faster than the step. One calculator jumped between all these structures, which is the likely cause of any warning on its trajectory's energy.", "known_errors": ["Against 15 barriers of small molecules on Ru, Rh, Ir and NiAl, derived from measurements (three are those of functionals that match molecular beams, one of them RPBE), the mean absolute error was 0.41 eV (46% of the mean size) in rev-vdW-DF2, 0.50 (55%) in r²SCAN+rVV10, 0.35 (39%) in optB88-vdW and 0.16 (18%) in RPBE. On average rev-vdW-DF2 put the 7 from the gas 0.56 eV (77%) too low, the 5 splittings on the surface 0.29 eV (31%) too low and the 3 recombinations 0.28 eV (22%) too high. In rev-vdW-DF2, 29 differences between them of over 0.2 eV (0.87 on average) were 58% off, and 86% had the right sign. So rev-vdW-DF2 missed our pass mark (0.2 eV and 25%, with differences under 50% off and 85% right in sign). RPBE met it. Trends between faces are barely tested. No measured case had a halogen, a precursor or a large ligand, or was on Mo or a silicide.", "A random 162 steps were searched again on PET-MAD alone, about three times as hard and from another seed. In rev-vdW-DF2 its top was over 0.1 eV lower (about 14% of a typical barrier) in 24, and that much higher in 11. Only 10 of the lower ones were converged saddles that lead to the products, and those were at most 0.5 eV lower.", "As a test of the program alone, VASP made r²SCAN+rVV10 single points on the same structures for 1099 steps of smaller fragments without spin. Its barriers differed from our DFT code's by a mean 0.004 eV (0.6% of their mean size), and by at most 0.03."], "outcome": "The top is a saddle that was converged on DFT's forces, with a negative curvature along its mode. DFT relaxations from its two sides gave the structures before and after it. Those could stop at 0.05 eV/Å, so either may be a shelf and no true minimum.", "top_above_the_reactants_eV": {"rev-vdW-DF2": 0.02, "r²SCAN+rVV10": 0.02, "optB88-vdW": 0.02, "RPBE": 0.02, "range": "0.00 eV, of values near zero (0.00 eV without RPBE)"}, "reaction_energy_eV": {"rev-vdW-DF2": -0.19, "r²SCAN+rVV10": -0.3, "optB88-vdW": -0.2, "RPBE": -0.38, "range": "0.19 eV, 71% of their mean size (0.11 eV without RPBE)", "signs": "agree"}, "rates": {"about": "By transition-state theory, at kT/h over the highest in free energy of the top and the two sides, with no tunnelling, diffusion or count of equivalent paths. Where two fragments meet, a constant is per site, and is to be multiplied by both coverages. The adsorbate's atoms vibrate harmonically on a rigid slab, with imaginary modes and those under 50 cm⁻¹ raised to that, which understates the entropy of what is loosely bound.", "°C": [200, 300, 400], "forward": {"rev-vdW-DF2_zero_point_change_to_the_top_eV": 0.0, "rev-vdW-DF2_prefactor_over_the_top_at_300_°C_per_s": "3.0e+12", "log10_rate_constant_per_s": {"rev-vdW-DF2": [12.3, 12.3, 12.3], "r²SCAN+rVV10": [12.3, 12.3, 12.3], "optB88-vdW": [12.3, 12.3, 12.4], "RPBE": [12.3, 12.4, 12.4], "range": [0.0, 0.1, 0.1], "range_without_RPBE": [0.0, 0.0, 0.1]}}, "backward": {"rev-vdW-DF2_zero_point_change_to_the_top_eV": -0.02, "rev-vdW-DF2_prefactor_over_the_top_at_300_°C_per_s": "4.2e+12", "log10_rate_constant_per_s": {"rev-vdW-DF2": [10.5, 10.9, 11.2], "r²SCAN+rVV10": [9.4, 10.0, 10.4], "optB88-vdW": [10.5, 10.9, 11.2], "RPBE": [8.6, 9.3, 9.8], "range": [1.9, 1.6, 1.4], "range_without_RPBE": [1.1, 0.9, 0.8]}}}, "in_rev-vdW-DF2": {"apart": {"cyclo[CH(SiI2)CHCHCHCH]*": "I to 1 Hf (×2); Si to 1 Hf; C to 1 Hf", "I*": "I to 1 Hf", "cyclo[CH(SiI)CHCHCHCH]*": "I to 1 Hf; Si to 2 Hf and 1 Si; C to 1 Hf (×2)"}, "along_the_path": {"before": {"eV_against_the_top_on_the_structures_mesh": -0.03, "parting_I1–Si2_Å": 2.78, "bonded": "I to 1 Hf (×2); Si to 1 Hf; C to 1 Hf"}, "top": {"eV_against_the_top_on_the_structures_mesh": 0.0, "parting_I1–Si2_Å": 3.18, "bonded": "I to 1 Hf (×2); Si to 1 Hf and 1 Si; C to 1 Hf"}, "after": {"eV_against_the_top_on_the_structures_mesh": -0.09, "parting_I1–Si2_Å": 4.17, "bonded": "I to 1 Hf (×2); Si to 2 Hf and 1 Si; C to 1 Hf"}}, "at_the_top": {"bonds_to_the_slab_Å": {"I1–Hf(s)": [2.9], "Si2–Hf(s)": [2.57], "Si2–Si(s)": [2.82], "I3–Hf(s)": [2.98], "C8–Hf(s)": [2.62]}, "own_bonds_Å": {"Si2–I3": 2.73, "Si2–C4": 1.99, "C4–C6": 1.48, "C6–C8": 1.39, "C8–C10": 1.45, "C4–C12": 1.48, "C10–C12": 1.37}, "bader_charge_e": -0.92, "bader_charges_e": {"I1": -0.53, "Si2": 0.71, "I3": -0.46, "C4": -0.53, "C6": -0.08, "C8": -0.21, "C10": -0.07, "C12": -0.05}, "work_function_eV": {"clean": 4.4, "with_it": 4.35}, "d_band_centre_of_the_bonded_atoms_when_clean_eV": 1.39, "largest_move_of_a_slab_atom_Å": 0.21, "wavenumbers_cm-1": "57i 33 40 43 56 70 94 101 109 117 137 188 208 248 392 568 655 684 740 802 810 820 868 890 945 979 1014 1052 1085 1204 1264 1353 1390 1479 3019 3081 3111 3133 3135", "structure_Å": "I1 0.00 0.00 2.60; Si2 0.55 2.97 1.61; I3 -1.86 3.73 2.64; C4 1.64 3.72 3.11; H5 1.03 3.51 4.00; C6 1.82 5.13 2.72; H7 1.05 5.90 2.80; C8 3.16 5.32 2.37; H9 3.63 6.30 2.24; C10 3.86 4.06 2.56; H11 4.93 3.92 2.39; C12 2.98 3.12 3.01; H13 3.20 2.07 3.23; Hf(s) 0.29 -0.59 -0.22; Hf(s) 0.94 2.64 -0.90; Si(s) 0.29 5.20 -0.08; Hf(s) -2.09 4.03 -0.31; Hf(s) 3.05 5.17 -0.24"}}, "run_times": ["a search for a fragment's poses with the learned potential PET-MAD (61 atoms): 491 s on 16 vCPUs (AMD EPYC).", "a search for a step's saddles with the learned potential PET-MAD (61 atoms): 604 s on 16 vCPUs (AMD EPYC).", "rev-vdW-DF2 search for a saddle and its ends in our DFT code, with the learned potential PET-MAD choosing the steps, 2 runs (61 atoms): 215 to 395 s each on 16 vCPUs (AMD EPYC, Intel Xeon).", "rev-vdW-DF2 relaxation of a slab in our DFT code (48 atoms): 69 s on 16 vCPUs (Intel Xeon).", "rev-vdW-DF2 single point on a slab in our DFT code, with a search for lower electronic states, 3 runs (48 to 61 atoms): 25 to 312 s each on 16 vCPUs (Intel Xeon).", "r²SCAN+rVV10 single point on a slab in our DFT code, with a search for lower electronic states, 2 runs (48 to 61 atoms): 90 to 219 s each on 16 vCPUs (AMD EPYC, Intel Xeon).", "optB88-vdW single point on a slab in our DFT code, with a search for lower electronic states, 2 runs (48 to 61 atoms): 50 to 84 s each on 16 vCPUs (AMD EPYC, Intel Xeon).", "RPBE single point on a slab in our DFT code, with a search for lower electronic states, 2 runs (48 to 61 atoms): 24 to 41 s each on 16 vCPUs (AMD EPYC).", "searches for saddles and their ends with a learned potential, and not DFT (61 atoms): 18 s on one shared H100.", "rev-vdW-DF2 force constants of an adsorbate by finite differences in our DFT code, 3 runs (61 atoms): 340 to 945 s each on 16 vCPUs (AMD EPYC, Intel Xeon)."]}